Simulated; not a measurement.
{"formula": "Ca3NiC4", "space_group": "C2/m", "property": "band gap", "method": {"name": "HSE06, without phonons or spin–orbit coupling", "program": "dft", "known_error": "In our tests HSE06 closed several narrow gaps, of up to 0.3 eV, and an optical one of 0.75 eV. A zero can also be false where the real crystal has a lower symmetry."}, "caution": "The crystal's structure or ground state is in some doubt; see the notes after the results.", "values": {"band_gap_eV": 0.0}, "structure": {"cell": {"a": 16.545, "b": 3.673, "c": 4.072, "beta": 96.41}, "sites": [["Ca", "2a", 0, 0, 0], ["Ca", "4i", 0.1777, 0, 0.7231], ["Ni", "2d", 0, 0.5, 0.5], ["C", "4i", 0.3303, 0, 0.7576], ["C", "4i", 0.4028, 0, 0.662]], "relaxed_in": "r²SCAN", "starting_structure": "a calculated one from the Open Quantum Materials Database"}, "ground_state": {"method": "r²SCAN", "program": "dft", "energy_above_hull_meV_per_atom": 64, "band_gap_eV": 0.0, "magnetic_order": "none"}, "notes_on_the_results": {"notes": ["The remaining notes are on the crystal's structure and ground state.", "Started from a learned potential's guess instead, DFT relaxes the crystal into another form, with space group C2/m and 15.43 Å³ per atom, which is 4 meV per atom lower."]}, "run_times": {"this_property": ["HSE06 single point with band energies (8 atoms, 144 k-points, bands at 8 k-points): 19 s on 16 vCPUs (AMD EPYC)."]}}